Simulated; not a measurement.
{"formula": "AuTeSe4", "space_group": "C2/m", "property": "relaxed structure and formation energy", "method": {"name": "r²SCAN+rVV10", "program": "dft", "known_error": "On layered crystals in our tests, it missed measured formation enthalpies by 0.08 eV per atom and volumes by 1.9% on average. Its competing phases and elements may have used any of our builds. Put on one zero, their energies agreed within 0.13 meV per atom in nine of ten, but about one magnetic run in fifty ended in another state."}, "notes": ["A learned potential took the relaxation's first steps, and DFT finished it. No distortion of lower symmetry was looked for, except any that an order of spins or orbitals brings, so the crystal may be unstable against one.", "The values with spin–orbit coupling rest on a further run, with no atom moved. All the others leave it out.", "The hull is built from a list of measured and predicted phases of these elements, in the same method. Most of those were relaxed by a learned potential and then loosely by DFT, which in a few left the potential's cell as it was.", "In our tests the cohesive energies of 22 transition metals missed by 0.4 eV per atom on average, and a compound carries its elements' errors in proportion.", "The states at the Fermi level are averaged over about 0.1 eV.", "A label such as Se1 counts that element's sites, in the structure's order.", "The formation energy is relative to fcc Au, trigonal Te and trigonal Se.", "Our list of phases has no other structure of this formula, so none was compared."], "caution": "Some of these results are doubtful; see the notes after them.", "structure": {"cell": {"a": 12.603, "b": 3.845, "c": 7.713, "beta": 124.34}, "sites": [["Au", "2a", 0, 0, 0], ["Te", "2d", 0, 0.5, 0.5], ["Se", "4i", 0.1712, 0, 0.7929], ["Se", "4i", 0.3497, 0, 0.7586]], "relaxed_in": "r²SCAN+rVV10", "before_relaxation": {"source": "a calculated one from the Alexandria database", "space_group": "C2/m", "cell": {"a": 13.387, "b": 3.922, "c": 9.049, "beta": 128.09}, "sites": [["Au", "2a", 0, 0, 0], ["Te", "2d", 0, 0.5, 0.5], ["Se", "4i", 0.162, 0, 0.7774], ["Se", "4i", 0.3505, 0, 0.7986]]}}, "values": {"formation_energy_eV_per_atom": 0.051, "energy_above_hull_meV_per_atom": 104, "cohesive_energy_eV_per_atom": 2.8, "band_gap_eV": 0.0, "states_at_fermi_level_per_eV_per_atom": 0.41, "unenhanced_sommerfeld_coefficient_mJ_per_K2_per_mol_of_atoms": 0.96, "density_g_per_cm3": 6.89, "volume_Å3_per_atom": 25.72, "magnetic_order": "none", "formation_energy_with_spin_orbit_eV_per_atom": 0.054, "band_gap_with_spin_orbit_eV": 0.0, "states_at_fermi_level_with_spin_orbit_per_eV_per_atom": 0.41, "dimensions_of_bonding": 2, "is_polar": false, "nearest_neighbours_Å": {"Se–Se": 2.41, "Au–Se": 2.6, "Te–Se": 2.82}, "neighbours": {"Au": "6 Se (4 at 2.60 and 2 at 3.33 Å) [AuSe₄ square, angles 85 to 95°; 4 more Se at 3.99 Å]", "Te": "4 Se at 2.82 Å [TeSe₄ square, angles 86 to 94°]", "Se1": "1 Se at 2.41 Å, 2 Te at 2.82 Å and 1 Au at 3.33 Å", "Se2": "1 Se at 2.41 Å and 2 Au at 2.60 Å"}, "shortest_distances_of_other_pairs_Å": {"Au–Au": 3.85}, "lowest_mixture_of_other_formulas": [{"formula": "Se", "share_of_atoms": 0.472}, {"formula": "Au3Te6Se4", "space_group": "P-1", "share_of_atoms": 0.361, "formation_energy_eV_per_atom": -0.105, "structure_is_from": "OQMD"}, {"formula": "AuSe", "space_group": "C2/m", "share_of_atoms": 0.167, "formation_energy_eV_per_atom": -0.088, "structure_is_from": "the Materials Project"}], "energy_above_that_mixture_meV_per_atom": 104}, "notes_on_the_results": {"notes": ["In a separate calculation of its elastic constants at 0 K, a strain lowered the structure's energy, so it came out mechanically unstable. These values are for it undistorted.", "Through its 6 Se, Au shares edges with 2 Au, and corners with 4 Te. Through its 4 Se, Te shares edges with 2 Te, and corners with 4 Au.", "The strongest bonds, judged by their lengths, form layers, and the shortest contact between those is Se–Se at 3.27 Å.", "No lower state came from starting with parallel or opposed spins."]}, "run_times": {"relaxation_and_ground_state": ["The learned potential PET-MAD, first guess at the structure, which DFT may not use (6 atoms): 11 s on 4 vCPUs (AMD EPYC).", "r²SCAN+rVV10 single point, 6 runs (6 atoms): from 9 s (225 k-points, light settings) to 11 s (240 k-points, light settings) on 4 vCPUs, summing to 59 s.", "r²SCAN+rVV10 single point, 7 runs (spin-polarised, light settings): from 5 s to 11 s (both of those: 6 atoms, 225 k-points) on 16 vCPUs, summing to 52 s.", "r²SCAN+rVV10 relaxation, 3 runs (6 atoms): from 14 s (240 k-points, 9 steps) to 24 s (640 k-points, 9 steps) on 16 vCPUs (AMD EPYC), summing to 61 s.", "r²SCAN+rVV10 single point with band energies (6 atoms, 288 k-points, bands at 429 k-points): 9 s on 16 vCPUs (AMD EPYC).", "r²SCAN+rVV10 single point with density of states (6 atoms, 135 k-points, 1,080-point k-mesh for the density of states): 9 s on 16 vCPUs (AMD EPYC).", "r²SCAN+rVV10+SOC single point with density of states (6 atoms, 135 k-points, 1,080-point k-mesh for the density of states): 20 s on 16 vCPUs (AMD EPYC).", "Together these used 45 vCPU-minutes."]}}